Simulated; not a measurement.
{"formula": "TbAsSe", "space_group": "Pnma", "property": "lattice thermal conductivity", "of": {"temperature_K": 300}, "method": {"name": "the phonons' Boltzmann equation with three-phonon, four-phonon and isotope scattering but none by electrons, and wave-like tunnelling between branches, on forces from r²SCAN", "program": "Our DFT code, phono3py 4.13 and FourPhonon 1.3, with our own scripts for the force constants", "known_error": "In our test of r²SCAN near 300 K on 44 crystals that are bonded in three dimensions, it lay typically 13% above single crystals' measured values and 50% above polycrystals', and one in ten was off by a factor of 2. None of those was a metal or a magnet, or held hydrogen."}, "notes": ["The crystal is taken as perfectly ordered, and any mixing of its elements on one kind of site, as in a solid solution, would usually lower the conductivity, and greatly if their masses differ widely.", "The conductivity is a mean over directions, for the perfect lattice as it is at 0 K, whether or not that survives to this temperature.", "The force constants were fitted to the forces in 118 randomly displaced supercells, without the long-range forces of Born charges, which need a gap.", "In r²SCAN the crystal has no gap, or one of under 0.1 eV. Heat that electrons carry, which is most of a good metal's, is left out, and so is their scattering of phonons. In our test, InAs, InSb and black phosphorus, whose calculated gaps are under 0.1 eV, came within 13% of their measured conductivities. Cu, TiC and θ-TaN came within 15% of the lattice's part in published calculations that have that scattering, but W was 4 times as high. Al was about 2 to 3.5 times as high as published even without it. TiN, HfN, TaC and NbC, which were checked for their high values, were 4 to 9 times as high as published lattice parts.", "The strongest bonds set the cubic forces' share, which says little of a loosely held atom.", "The carriers' medians are weighted by the heat that each mode carries, and that of the free path needn't be the product of the other two. These medians follow whichever modes still carry the heat, so more scattering can raise them.", "The carriers' speed along a direction is only its part that way, and the figures that name no direction are of the mean.", "Branches are counted from the lowest at each wavevector.", "The phonons' mesh has 765 wavevectors, and a listed mode's share of the heat is that of all its equivalent wavevectors together. The modes nearest Γ also stand for the longer waves that the mesh misses, so their shares, and those of the lowest frequencies, depend on the mesh.", "Tunnelling between branches is in the conductivity, and is left out of the shares of the heat and of the medians.", "The grains' walls are taken to scatter every phonon. The values by axis within one grain include tunnelling.", "The 4f levels of Tb, which scatter phonons and hold heat in a real crystal, are left out.", "The heat capacity and the diffusivity too are the vibrations' alone.", "The supercells' electrons are smeared by 0.2 eV, which weakens any anomaly that comes from the Fermi surface.", "Wavevectors q are in the reciprocal axes of the conventional cell.", "Our tests of these vibrations against measurement had no crystal with a partly filled 4f shell in the core.", "The remaining notes are on the crystal's structure and ground state.", "Tb is calculated as trivalent, with its 4f electrons held in the core, so their moment and levels are left out. Its PAW file is pslibrary's, regenerated with an added f projector that was set by agreement with VASP."], "caution": "Some of these results are doubtful; see the notes after them.", "values": {"conductivity_W_per_m_K": 5.9, "conductivity_by_axis_W_per_m_K": {"a": 2.9, "b": 8.0, "c": 6.8}, "isotopically_pure_conductivity_W_per_m_K": 6.0, "conductivity_in_100_nm_grains_W_per_m_K": 4.5, "conductivity_by_axis_within_one_100_nm_grain_W_per_m_K": {"a": 2.0, "b": 6.3, "c": 5.3}, "frequency_below_which_heat_is_carried_in_100_nm_grains_cm-1": {"50%": 86, "90%": 151}, "percent_of_heat_by_the_lowest_three_branches_in_100_nm_grains": 25, "lattice_thermal_diffusivity_mm2_per_s": 3.3, "isochoric_heat_capacity_MJ_per_m3_K": 1.77, "heat_carriers": {"median_free_path_nm": 19, "median_speed_km_per_s": 2.0, "median_lifetime_ps": 10, "percent_of_heat_capacity_that_carries_half_the_heat": 4.9}, "heat_carriers_along_the_best_direction": {"median_speed_km_per_s": 1.6, "median_lifetime_ps": 9.9, "percent_of_heat_capacity_that_carries_half_the_heat": 3.6}, "heat_carriers_along_the_worst_direction": {"median_speed_km_per_s": 1.6, "median_lifetime_ps": 12, "percent_of_heat_capacity_that_carries_half_the_heat": 0.68}, "frequency_below_which_heat_is_carried_cm-1": {"50%": 77, "90%": 141}, "percent_of_heat_by_frequency_cm-1": {"0 to 40": 22, "40 to 60": 15, "60 to 80": 16, "80 to 100": 16, "100 to 120": 16, "120 to 140": 6, "140 to 160": 3, "160 to 180": 3, "over 180": 4}, "percent_of_heat_by_branch": {"1": 11, "2": 11, "3": 11, "4": 5, "5": 10, "6": 4, "7 to 36": 48}, "modes_that_carry_the_most_heat": [{"branch": 3, "at": "q = (0, 1/17, 0)", "equivalent_wavevectors": 2, "frequency_cm-1": 23, "speed_km_per_s": 4.5, "lifetime_ps": 66, "percent_of_heat": 1.5}, {"branch": 3, "at": "q = (0, 0, 1/15)", "equivalent_wavevectors": 2, "frequency_cm-1": 24, "speed_km_per_s": 4.3, "lifetime_ps": 62, "percent_of_heat": 1.5}, {"branch": 5, "at": "q = (1/3, 1/17, 1/15)", "equivalent_wavevectors": 8, "frequency_cm-1": 43, "speed_km_per_s": 4.2, "lifetime_ps": 18, "percent_of_heat": 1.4}, {"branch": 5, "at": "q = (1/3, 1/17, 0)", "equivalent_wavevectors": 4, "frequency_cm-1": 34, "speed_km_per_s": 4.0, "lifetime_ps": 28, "percent_of_heat": 1.1}, {"branch": 3, "at": "q = (1/3, 0, 0)", "equivalent_wavevectors": 2, "frequency_cm-1": 27, "speed_km_per_s": 4.0, "lifetime_ps": 41, "percent_of_heat": 1.1}, {"branch": 5, "at": "q = (1/3, 0, 1/15)", "equivalent_wavevectors": 4, "frequency_cm-1": 35, "speed_km_per_s": 3.9, "lifetime_ps": 27, "percent_of_heat": 1.0}, {"branch": 3, "at": "q = (0, 1/17, 1/15)", "equivalent_wavevectors": 4, "frequency_cm-1": 36, "speed_km_per_s": 4.7, "lifetime_ps": 20, "percent_of_heat": 1.0}, {"branch": 1, "at": "q = (1/3, 1/17, 1/15)", "equivalent_wavevectors": 8, "frequency_cm-1": 24, "speed_km_per_s": 2.4, "lifetime_ps": 37, "percent_of_heat": 0.9}], "heat_capacity_weighted_anharmonic_linewidth_percent_of_frequency": 0.71, "cubic_forces_at_classical_thermal_displacements_percent_of_harmonic": 17, "four_phonon_percent_of_heat_carrying_phonons_scattering": 8, "tunnelling_percent_of_conductivity": 2}, "structure": {"cell": {"a": 17.548, "b": 3.9, "c": 3.949}, "sites": [["Tb", "4c", 0.1397, 0.25, 0.2331], ["As", "4c", 0.0019, 0.25, 0.7105], ["Se", "4c", 0.3126, 0.25, 0.2355]], "relaxed_in": "r²SCAN", "starting_structure": "a calculated one from the Materials Project"}, "ground_state": {"method": "r²SCAN", "program": "our DFT code", "energy_above_hull_meV_per_atom": 0, "magnetic_order_without_4f_moments": "none"}, "notes_on_the_results": {"notes": ["The conductivity would be 11% higher without four-phonon scattering, and 4% lower in the relaxation-time approximation.", "Our own correction for the longest sound waves, which phono3py's mesh samples poorly, gives 6% of the conductivity.", "By the fitted force constants, the lowest optical mode at Γ is 40 cm⁻¹, moving the atoms mostly along b, with 66% of its kinetic energy on Tb and 34% on Se; and the lowest mode of the waves that double the cell, at q = (1/2, 0, 0), is 22 cm⁻¹, moving the atoms mostly along b, with 52% of its kinetic energy on Tb, 25% on Se and 22% on As. Under 40 cm⁻¹ the fit can be off by tens of cm⁻¹, and can hide a weak instability. A mode can be low because its atoms are heavy, so these shares needn't show which atom is held most loosely.", "A separate calculation of its harmonic spectrum, by frozen waves, found no imaginary mode at its own wavevectors.", "The remaining notes are on the crystal's structure and ground state.", "The ground state's bands, in r²SCAN, touch or overlap only slightly, and that functional can close a real gap."]}, "run_times": {"this_property": ["Drawing of randomly displaced supercells: 2 s on 4 vCPUs (Intel Xeon).", "Our DFT code, r²SCAN single point, 122 runs: from 24 s (36 atoms, 30 k-points) to 2.1 min (60 atoms, 36 k-points) on 16 vCPUs (AMD EPYC), summing to 2.4 h.", "phono3py and FourPhonon, phonon Boltzmann transport with three-phonon scattering and randomly sampled four-phonon processes, after a fit of force constants to given forces (12 atoms, 765 three-phonon q-points): 6.6 min on 16 vCPUs (AMD EPYC).", "Together these used 40 vCPU-hours."]}}